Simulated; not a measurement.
{"formula": "NpH3CPO5", "space_group": "P-1", "property": "relaxed structure and formation energy", "method": {"name": "r²SCAN+rVV10", "program": "dft", "known_error": "On molecular and organic crystals with hydrogen in our tests, none with a Hubbard U, it put 14 formation energies 0.1 eV per atom below their measured enthalpies, and made volumes 5% too small, on average."}, "notes": ["The values with spin–orbit coupling rest on a further run, with no atom moved and the spins started along c. All the others leave it out. With Pa to Cm we haven't tested the coupling's effect on the formation energy against measurement, and it can differ much between functionals and between programs.", "The hull is built from a list of measured and predicted phases of these elements, in the same method. Most of those were relaxed by a learned potential and then loosely by DFT, which in a few left the potential's cell as it was.", "In our tests the cohesive energies of Th to Cm missed by up to 1 eV per atom.", "The formation energy leaves out zero-point energy, which matters with so much hydrogen.", "An organic compound can lie far above the hull and still keep, since its bonds change only over high barriers.", "A label such as H1 counts that element's sites, in the structure's order.", "Our list of phases has no other structure of this formula, so none was compared.", "A partly filled 5f shell has several states in r²SCAN, and a calculation can end in one that is up to 0.1 eV per atom above the lowest, with another gap and another ranking of the magnetic orders.", "The moments on neptunium are the spins alone, without the orbital moment, which opposes the spin and is usually as large or larger. The real moments on neptunium, and their order, may be quite different, or they may vanish.", "Neptunium has no stable isotope, so this crystal is radioactive.", "With spin–orbit coupling a gap in r²SCAN+rVV10 is usually too narrow, so it needn't be nearer the real one than the gap without.", "r²SCAN+rVV10 can choose the wrong magnetic order, or give one to a crystal that really has none."], "caution": "Some of these results are doubtful; see the notes after them.", "structure": {"cell": {"a": 6.244, "b": 6.67, "c": 7.059, "alpha": 90.68, "beta": 100.65, "gamma": 97.5}, "sites": [["Np", "2i", 0.0222, 0.3541, 0.253], ["H", "2i", 0.4081, 0.0831, 0.6895], ["H", "2i", 0.4194, 0.1219, 0.9415], ["H", "2i", 0.4529, 0.3334, 0.7942], ["C", "2i", 0.3677, 0.1806, 0.7993], ["P", "2i", 0.0806, 0.1905, 0.7594], ["O", "2i", 0.014, 0.3168, 0.5809], ["O", "2i", 0.026, 0.32, 0.923], ["O", "2i", 0.0511, 0.0197, 0.2592], ["O", "2i", 0.2642, 0.7013, 0.7983], ["O", "2i", 0.308, 0.4112, 0.3048]], "relaxed_in": "r²SCAN+rVV10", "before_relaxation": {"source": "a measured one from the Crystallography Open Database", "space_group": "P-1", "cell": {"a": 6.298, "b": 6.68, "c": 7.084, "alpha": 90.61, "beta": 99.33, "gamma": 96.5}, "sites": [["Np", "2i", 0.0211, 0.3573, 0.2522], ["H", "2i", 0.4006, 0.1016, 0.6846], ["H", "2i", 0.4069, 0.1042, 0.9113], ["H", "2i", 0.4414, 0.3115, 0.8031], ["C", "2i", 0.3641, 0.175, 0.7932], ["P", "2i", 0.0788, 0.189, 0.758], ["O", "2i", 0.0183, 0.3197, 0.5815], ["O", "2i", 0.0247, 0.3217, 0.9205], ["O", "2i", 0.0463, 0.0178, 0.2583], ["O", "2i", 0.2599, 0.6942, 0.7934], ["O", "2i", 0.3003, 0.4116, 0.2964]]}}, "values": {"formation_energy_eV_per_atom": -1.819, "energy_above_hull_meV_per_atom": 210, "cohesive_energy_eV_per_atom": 5.22, "band_gap_eV": 1.09, "gap_is_direct": true, "least_direct_gap_eV": 1.09, "density_g_per_cm3": 4.21, "volume_Å3_per_atom": 13.01, "magnetic_order": "antiferromagnetic", "kind_of_order_is_decided_in_this_method": true, "net_moment_μB_per_formula_unit": 0.0, "formation_energy_with_spin_orbit_eV_per_atom": -1.826, "band_gap_with_spin_orbit_eV": 0.88, "dimensions_of_bonding": 2, "is_polar": false, "nearest_neighbours_Å": {"H–C": 1.09, "P–O": 1.52, "Np–O": 1.74}, "neighbours": {"Np": "7 O (2 at 1.74 to 1.75 and 5 at 2.26 to 2.54 Å, the nearest two 180° apart) [distorted NpO₇ pentagonal bipyramid]", "H1, H2 and H3": "1 C at 1.09 Å", "C": "3 H at 1.09 Å and 1 P at 1.77 Å", "P": "3 O (1 at 1.52 and 2 at 1.55 Å) and 1 C at 1.77 Å", "O1 and O2": "1 P at 1.55 Å and 2 Np at 2.34 to 2.54 Å", "O3": "1 P at 1.52 Å and 1 Np at 2.26 Å", "O4 and O5": "1 Np at 1.74 to 1.75 Å"}, "lowest_mixture_of_other_formulas": [{"formula": "NpPO4", "space_group": "P2_1/c", "share_of_atoms": 0.545, "formation_energy_eV_per_atom": -3.134, "structure_is_by_analogy": true}, {"formula": "H2O", "space_group": "R-3", "share_of_atoms": 0.273, "formation_energy_eV_per_atom": -1.067, "structure_is_from": "the Materials Project"}, {"formula": "CH4", "space_group": "I-43m", "share_of_atoms": 0.114, "formation_energy_eV_per_atom": -0.258, "structure_is_from": "the Materials Project"}, {"formula": "C", "share_of_atoms": 0.068}], "energy_above_that_mixture_meV_per_atom": 210}, "measured": ["Measured at 193 K: a = 6.298 Å, b = 6.680 Å, c = 7.084 Å, α = 90.61°, β = 99.33° and γ = 96.50° (Bray et al., Inorganic chemistry, 2007; COD 4339200). The relaxed volume is 2.0% smaller. In the measured cell, the relaxed fractional coordinates put every atom but H within 0.08 Å of its measured place, and every H within 0.24 Å. A measured place of H is often rough, above all where it was found with X-rays, which hardly see H and put it too near the atom that it is bonded to."], "notes_on_the_results": {"notes": ["DFT reaches this structure both by itself and after a learned potential has taken the relaxation's first steps. Its relaxation looked for no distortion of lower symmetry, except any that an order of spins or orbitals brings. A separate calculation of its harmonic phonons, in the same method, gave an imaginary mode. That may mean that the crystal would distort at 0 K, but in a metal or a magnet it can also be only an error of that calculation. These values are for the structure as given.", "The lowest orders that were compared lie within 1 meV per magnetic atom of each other, so in this method the crystal would order only below about 10 K, if at all, unless other pairs of spins couple more strongly.", "Through its 7 O, Np shares edges with 2 Np and 1 P, and corners with 3 P. Through its 1 C and 3 O, P shares an edge with 1 Np, and corners with 3 Np.", "The strongest bonds, judged by their lengths, form layers, and the shortest contact between those is H–H at 2.12 Å. Between atoms other than H it is O–O at 3.08 Å.", "The formation energy is relative to α-Np, H₂ molecules, graphite, black P (measured enthalpies usually start from red P or else from white P, which lies higher) and O₂ molecules.", "The band gap is direct, at the zone-boundary point k = (0.5, 0, 0). The valence bands are as high at the zone-boundary point k = (0, 0.5, 0), to within 0.01 eV. r²SCAN puts the filled 5f levels of neptunium too high and the empty ones too low, so the real gap may be much wider than r²SCAN's, as it was by 1.5 to 2 eV in our tests of three dioxides. Here k is in the reciprocal axes of the conventional cell."]}, "run_times": {"relaxation_and_ground_state": ["The learned potential PET-OMat, first guess at the structure, which DFT may not use (22 atoms): 14 s on 4 vCPUs (AMD EPYC).", "r²SCAN+rVV10 single point, 34 runs: from 9 s (22 atoms, 72 k-points, light settings) to 2.8 min (44 atoms, 36 k-points, spin-polarised, light settings) on 16 vCPUs (AMD EPYC), summing to 28 min.", "r²SCAN+rVV10 single point, 8 runs (44 atoms, 40 k-points, spin-polarised, light settings): 41 to 82 s each on 32 vCPUs (AMD EPYC), summing to 7.1 min.", "r²SCAN+rVV10 relaxation, 5 runs (22 atoms, spin-polarised): from 59 s (72 k-points, 2 steps) to 11 min (64 k-points, 28 steps) on 16 vCPUs (AMD EPYC), summing to 19 min.", "r²SCAN+rVV10 single point with band energies, 3 runs (22 atoms, spin-polarised): from 50 s (24 k-points, bands at 14 k-points) to 2.5 min (144 k-points, bands at 140 k-points) on 16 vCPUs (AMD EPYC), summing to 5.2 min.", "r²SCAN+rVV10+SOC single point with band energies, 2 runs (22 atoms, 24 k-points): 2.2 min (bands at 14 k-points) and 13 min (with a search for the band edges over many further k-points) on 16 vCPUs (AMD EPYC).", "Together these used 22 vCPU-hours."]}}